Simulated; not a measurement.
{"material": "amorphous Nb₀.₈Hf₀.₂O₂.₄ on GaN", "family": "amorphous insulators on GaN and silicon carbide", "design": {"channel": "GaN", "host": "Nb", "guest": "Hf", "share": 0.2, "nitrogen": 0}, "what": "one periodic stack of amorphous Nb₀.₈Hf₀.₂O₂.₄ and GaN(0001), with two interfaces", "formula": "Ga120Hf6Nb24H18N120O81", "method": "Quenched from the melt with the learned potential PET-MAD, and partly relaxed in r²SCAN with the channel's inner planes held. The barriers use this stack's line-up, HSE06 edges for the channel, and dielectric-dependent PBE0 edges for the vibrating glass. The channel is two mirrored halves, whose backs are capped with hydrogen and face each other across a gap.", "check_against_measurements": {"summary": "Barriers for holes were compared with 18 photoemission values from three groups, mostly of simple oxides on GaN. A change of insulator within one group's values was 0.63 eV off, against 1.03 eV for predicting no change, but among the metal oxides alone it was hardly better than predicting no change. Barriers for electrons failed the same check (1.6 eV off, no better than no change), and oxynitrides, the interface's own dipole and the other properties are unchecked.", "properties": {"barrier for holes": {"bar": "missed, with an error in a change of 0.63 eV, where 0.5 was allowed and predicting no change gives 1.03", "least_change_taken_as_resolved": "0.65 eV"}}, "failed": {"barrier for electrons": "an error in a change of 1.63 eV, against a bar of 0.50 and 1.60 for predicting no change"}}, "known_limit": "Against 12 measured cases on GaN and SiC, ten of this method's conduction edges were within about 0.8 eV, as often high as low. MgO's was about 3 eV too low, and that of an oxide of Al and Ti 1.5 eV too high. So a change in the barrier for electrons between insulators was no better than predicting none.", "caveats": ["By our own rule, a cell is partly crystallised if its cations' strongest Bragg peak is over half a perfect crystal's. Glassy ones have 0.15 to 0.4 of it, and some lie between.", "The hybrid's gaps of these glasses can miss those of real films by about 2 eV either way. Silica's is 9.9 eV against a measured 8.9 (Afanas'ev and Stesmans, 2000), and MgO's barriers on GaN are 2.3 eV for holes and 0.1 for electrons, against a measured 1.2 and 2.8 (Supardan and colleagues, 2019)."], "quench_ps": 13.8, "partly_crystallised": false, "strongest_bragg_peak_of_the_cations": 0.239, "barriers_ev": {"electrons": 0.918, "holes": 1.067}, "r2scan_gap_at_one_k_point_ev": 2.137, "largest_force_left_ev_angstrom": 0.135, "structure_from_learned_potential": {"lattice_angstrom": [[9.567, 5.524, 0.0], [-9.567, 5.524, 0.0], [0.0, 0.0, 47.795]], "sites_fractional": [["Ga", 0.9988, 0.5, 0.5801], ["Ga", 0.1653, 0.8343, 0.5852], ["Ga", 0.9975, 0.0016, 0.5874], ["Ga", 0.1635, 0.3305, 0.588], ["Ga", 0.3283, 0.6629, 0.5885], ["Ga", 0.3321, 0.1676, 0.5863], ["Ga", 0.4961, 0.5022, 0.5848], ["Ga", 0.6629, 0.8372, 0.5885], ["Ga", 0.4967, 0.9991, 0.5868], ["Ga", 0.6628, 0.3331, 0.5895], ["Ga", 0.8322, 0.6718, 0.5865], ["Ga", 0.83, 0.17, 0.5858], ["N", 0.1649, 0.668, 0.573], ["N", 0.3324, 0.0009, 0.573], ["N", 0.1645, 0.1664, 0.5734], ["N", 0.3272, 0.4967, 0.5737], ["N", 0.4936, 0.8298, 0.574], ["N", 0.499, 0.3343, 0.5739], ["N", 0.6652, 0.6717, 0.5735], ["N", 0.8319, 0.0025, 0.5743], ["N", 0.6623, 0.1696, 0.5739], ["N", 0.8303, 0.5005, 0.5745], ["N", 0.9973, 0.8345, 0.5733], ["N", 0.001, 0.335, 0.5724], ["Ga", 0.1685, 0.6684, 0.5318], ["Ga", 0.334, 0.0007, 0.5324], ["Ga", 0.1664, 0.1665, 0.5328], ["Ga", 0.3319, 0.4994, 0.5328], ["Ga", 0.4994, 0.8327, 0.5332], ["Ga", 0.4999, 0.333, 0.5329], ["Ga", 0.6665, 0.6682, 0.5327], ["Ga", 0.8331, 0.9997, 0.5331], ["Ga", 0.6657, 0.1673, 0.5329], ["Ga", 0.8309, 0.4996, 0.5324], ["Ga", 0.9996, 0.8339, 0.5325], ["Ga", 0.0007, 0.3321, 0.5317], ["N", 0.0, 0.5, 0.5193], ["N", 0.1667, 0.8333, 0.5193], ["N", 0.0, 0.0, 0.5193], ["N", 0.1667, 0.3333, 0.5193], ["N", 0.3333, 0.6667, 0.5193], ["N", 0.3333, 0.1667, 0.5193], ["N", 0.5, 0.5, 0.5193], ["N", 0.6667, 0.8333, 0.5193], ["N", 0.5, 0.0, 0.5193], ["N", 0.6667, 0.3333, 0.5193], ["N", 0.8333, 0.6667, 0.5193], ["N", 0.8333, 0.1667, 0.5193], ["Ga", 0.0, 0.5, 0.4784], ["Ga", 0.1667, 0.8333, 0.4784], ["Ga", 0.0, 0.0, 0.4784], ["Ga", 0.1667, 0.3333, 0.4784], ["Ga", 0.3333, 0.6667, 0.4784], ["Ga", 0.3333, 0.1667, 0.4784], ["Ga", 0.5, 0.5, 0.4784], ["Ga", 0.6667, 0.8333, 0.4784], ["Ga", 0.5, 0.0, 0.4784], ["Ga", 0.6667, 0.3333, 0.4784], ["Ga", 0.8333, 0.6667, 0.4784], ["Ga", 0.8333, 0.1667, 0.4784], ["N", 0.1667, 0.6667, 0.465], ["N", 0.3333, 1.0, 0.465], ["N", 0.1667, 0.1667, 0.465], ["N", 0.3333, 0.5, 0.465], ["N", 0.5, 0.8333, 0.465], ["N", 0.5, 0.3333, 0.465], ["N", 0.6667, 0.6667, 0.465], ["N", 0.8333, 1.0, 0.465], ["N", 0.6667, 0.1667, 0.465], ["N", 0.8333, 0.5, 0.465], ["N", 0.0, 0.8333, 0.465], ["N", 1.0, 0.3333, 0.465], ["Ga", 0.1667, 0.6667, 0.424], ["Ga", 0.3333, 1.0, 0.424], ["Ga", 0.1667, 0.1667, 0.424], ["Ga", 0.3333, 0.5, 0.424], ["Ga", 0.5, 0.8333, 0.424], ["Ga", 0.5, 0.3333, 0.424], ["Ga", 0.6667, 0.6667, 0.424], ["Ga", 0.8333, 1.0, 0.424], ["Ga", 0.6667, 0.1667, 0.424], ["Ga", 0.8333, 0.5, 0.424], ["Ga", 0.0, 0.8333, 0.424], ["Ga", 1.0, 0.3333, 0.424], ["N", 0.0, 0.5, 0.4106], ["N", 0.1667, 0.8333, 0.4106], ["N", 0.0, 0.0, 0.4106], ["N", 0.1667, 0.3333, 0.4106], ["N", 0.3333, 0.6667, 0.4106], ["N", 0.3333, 0.1667, 0.4106], ["N", 0.5, 0.5, 0.4106], ["N", 0.6667, 0.8333, 0.4106], ["N", 0.5, 0.0, 0.4106], ["N", 0.6667, 0.3333, 0.4106], ["N", 0.8333, 0.6667, 0.4106], ["N", 0.8333, 0.1667, 0.4106], ["Ga", 0.0, 0.5, 0.3697], ["Ga", 0.1667, 0.8333, 0.3697], ["Ga", 0.0, 0.0, 0.3697], ["Ga", 0.1667, 0.3333, 0.3697], ["Ga", 0.3333, 0.6667, 0.3697], ["Ga", 0.3333, 0.1667, 0.3697], ["Ga", 0.5, 0.5, 0.3697], ["Ga", 0.6667, 0.8333, 0.3697], ["Ga", 0.5, 0.0, 0.3697], ["Ga", 0.6667, 0.3333, 0.3697], ["Ga", 0.8333, 0.6667, 0.3697], ["Ga", 0.8333, 0.1667, 0.3697], ["N", 0.1667, 0.6667, 0.3563], ["N", 0.3333, 1.0, 0.3563], ["N", 0.1667, 0.1667, 0.3563], ["N", 0.3333, 0.5, 0.3563], ["N", 0.5, 0.8333, 0.3563], ["N", 0.5, 0.3333, 0.3563], ["N", 0.6667, 0.6667, 0.3563], ["N", 0.8333, 1.0, 0.3563], ["N", 0.6667, 0.1667, 0.3563], ["N", 0.8333, 0.5, 0.3563], ["N", 0.0, 0.8333, 0.3563], ["N", 1.0, 0.3333, 0.3563], ["H", 0.3333, 1.0, 0.3349], ["H", 0.1667, 0.1667, 0.3349], ["H", 0.3333, 0.5, 0.3349], ["H", 0.5, 0.8333, 0.3349], ["H", 0.6667, 0.6667, 0.3349], ["H", 0.6667, 0.1667, 0.3349], ["H", 0.8333, 0.5, 0.3349], ["H", 0.0, 0.8333, 0.3349], ["H", 1.0, 0.3333, 0.3349], ["Ga", 0.0019, 0.4991, 0.0001], ["Ga", 0.1673, 0.832, 0.0002], ["Ga", 0.9968, 0.9996, 0.0012], ["Ga", 0.1645, 0.3324, 0.0005], ["Ga", 0.3346, 0.6699, 0.9987], ["Ga", 0.3339, 0.1658, 0.0024], ["Ga", 0.504, 0.5007, 0.0003], ["Ga", 0.6677, 0.8359, 0.9993], ["Ga", 0.5038, 0.0006, 0.9991], ["Ga", 0.6666, 0.3296, 0.0003], ["Ga", 0.8341, 0.6669, 0.9982], ["Ga", 0.8336, 0.1686, 0.0009], ["N", 0.1675, 0.6657, 0.0137], ["N", 0.3345, 0.9977, 0.013], ["N", 0.1657, 0.1656, 0.0135], ["N", 0.335, 0.5013, 0.0119], ["N", 0.5, 0.8328, 0.0133], ["N", 0.502, 0.3337, 0.0145], ["N", 0.67, 0.6694, 0.0127], ["N", 0.8314, 0.0016, 0.0142], ["N", 0.6661, 0.1654, 0.0142], ["N", 0.8337, 0.5, 0.0121], ["N", 0.0002, 0.8325, 0.0128], ["N", 0.9999, 0.3343, 0.0145], ["Ga", 0.1671, 0.6663, 0.0542], ["Ga", 0.334, 0.9991, 0.0541], ["Ga", 0.1662, 0.1666, 0.0545], ["Ga", 0.3337, 0.5007, 0.0536], ["Ga", 0.5001, 0.8333, 0.0539], ["Ga", 0.5009, 0.3338, 0.0547], ["Ga", 0.6676, 0.6676, 0.0538], ["Ga", 0.8325, 0.0002, 0.0545], ["Ga", 0.6664, 0.1663, 0.0545], ["Ga", 0.8335, 0.5001, 0.0536], ["Ga", 0.9998, 0.8327, 0.054], ["Ga", 0.9997, 0.3335, 0.0547], ["N", 0.0, 0.5, 0.0677], ["N", 0.1667, 0.8333, 0.0677], ["N", 0.0, 0.0, 0.0677], ["N", 0.1667, 0.3333, 0.0677], ["N", 0.3333, 0.6667, 0.0677], ["N", 0.3333, 0.1667, 0.0677], ["N", 0.5, 0.5, 0.0677], ["N", 0.6667, 0.8333, 0.0677], ["N", 0.5, 0.0, 0.0677], ["N", 0.6667, 0.3333, 0.0677], ["N", 0.8333, 0.6667, 0.0677], ["N", 0.8333, 0.1667, 0.0677], ["Ga", 0.0, 0.5, 0.1087], ["Ga", 0.1667, 0.8333, 0.1087], ["Ga", 0.0, 0.0, 0.1087], ["Ga", 0.1667, 0.3333, 0.1087], ["Ga", 0.3333, 0.6667, 0.1087], ["Ga", 0.3333, 0.1667, 0.1087], ["Ga", 0.5, 0.5, 0.1087], ["Ga", 0.6667, 0.8333, 0.1087], ["Ga", 0.5, 0.0, 0.1087], ["Ga", 0.6667, 0.3333, 0.1087], ["Ga", 0.8333, 0.6667, 0.1087], ["Ga", 0.8333, 0.1667, 0.1087], ["N", 0.1667, 0.6667, 0.1221], ["N", 0.3333, 1.0, 0.1221], ["N", 0.1667, 0.1667, 0.1221], ["N", 0.3333, 0.5, 0.1221], ["N", 0.5, 0.8333, 0.1221], ["N", 0.5, 0.3333, 0.1221], ["N", 0.6667, 0.6667, 0.1221], ["N", 0.8333, 1.0, 0.1221], ["N", 0.6667, 0.1667, 0.1221], ["N", 0.8333, 0.5, 0.1221], ["N", 0.0, 0.8333, 0.1221], ["N", 1.0, 0.3333, 0.1221], ["Ga", 0.1667, 0.6667, 0.163], ["Ga", 0.3333, 1.0, 0.163], ["Ga", 0.1667, 0.1667, 0.163], ["Ga", 0.3333, 0.5, 0.163], ["Ga", 0.5, 0.8333, 0.163], ["Ga", 0.5, 0.3333, 0.163], ["Ga", 0.6667, 0.6667, 0.163], ["Ga", 0.8333, 1.0, 0.163], ["Ga", 0.6667, 0.1667, 0.163], ["Ga", 0.8333, 0.5, 0.163], ["Ga", 0.0, 0.8333, 0.163], ["Ga", 1.0, 0.3333, 0.163], ["N", 0.0, 0.5, 0.1764], ["N", 0.1667, 0.8333, 0.1764], ["N", 0.0, 0.0, 0.1764], ["N", 0.1667, 0.3333, 0.1764], ["N", 0.3333, 0.6667, 0.1764], ["N", 0.3333, 0.1667, 0.1764], ["N", 0.5, 0.5, 0.1764], ["N", 0.6667, 0.8333, 0.1764], ["N", 0.5, 0.0, 0.1764], ["N", 0.6667, 0.3333, 0.1764], ["N", 0.8333, 0.6667, 0.1764], ["N", 0.8333, 0.1667, 0.1764], ["Ga", 0.0, 0.5, 0.2174], ["Ga", 0.1667, 0.8333, 0.2174], ["Ga", 0.0, 0.0, 0.2174], ["Ga", 0.1667, 0.3333, 0.2174], ["Ga", 0.3333, 0.6667, 0.2174], ["Ga", 0.3333, 0.1667, 0.2174], ["Ga", 0.5, 0.5, 0.2174], ["Ga", 0.6667, 0.8333, 0.2174], ["Ga", 0.5, 0.0, 0.2174], ["Ga", 0.6667, 0.3333, 0.2174], ["Ga", 0.8333, 0.6667, 0.2174], ["Ga", 0.8333, 0.1667, 0.2174], ["N", 0.1667, 0.6667, 0.2308], ["N", 0.3333, 1.0, 0.2308], ["N", 0.1667, 0.1667, 0.2308], ["N", 0.3333, 0.5, 0.2308], ["N", 0.5, 0.8333, 0.2308], ["N", 0.5, 0.3333, 0.2308], ["N", 0.6667, 0.6667, 0.2308], ["N", 0.8333, 1.0, 0.2308], ["N", 0.6667, 0.1667, 0.2308], ["N", 0.8333, 0.5, 0.2308], ["N", 0.0, 0.8333, 0.2308], ["N", 1.0, 0.3333, 0.2308], ["H", 0.3333, 1.0, 0.2521], ["H", 0.1667, 0.1667, 0.2521], ["H", 0.3333, 0.5, 0.2521], ["H", 0.5, 0.8333, 0.2521], ["H", 0.6667, 0.6667, 0.2521], ["H", 0.6667, 0.1667, 0.2521], ["H", 0.8333, 0.5, 0.2521], ["H", 0.0, 0.8333, 0.2521], ["H", 1.0, 0.3333, 0.2521], ["O", 0.1219, 0.2875, 0.6256], ["O", 0.6429, 0.2998, 0.9618], ["Nb", 0.2973, 0.2191, 0.885], ["O", 0.1163, 0.1101, 0.8707], ["Nb", 0.9749, 0.2461, 0.6503], ["O", 0.4544, 0.2953, 0.8622], ["Nb", 0.5837, 0.0345, 0.8249], ["O", 0.9511, 0.9792, 0.9641], ["O", 0.4694, 0.087, 0.8467], ["Hf", 0.5053, 0.8365, 0.9344], ["Nb", 0.8454, 0.9589, 0.9329], ["Nb", 0.6533, 0.5264, 0.6425], ["O", 0.1677, 0.8245, 0.8612], ["O", 0.8461, 0.2231, 0.6222], ["O", 0.8617, 0.715, 0.8722], ["O", 0.0113, 0.1485, 0.8088], ["O", 0.0129, 0.9102, 0.8355], ["Hf", 0.8076, 0.4896, 0.7989], ["O", 0.4729, 0.7607, 0.6698], ["O", 0.123, 0.3171, 0.9632], ["O", 0.277, 0.0356, 0.8903], ["O", 0.8247, 0.294, 0.917], ["O", 0.7455, 0.8639, 0.7859], ["O", 0.8339, 0.1976, 0.9627], ["Nb", 0.8282, 0.0571, 0.7068], ["O", 0.2411, 0.8496, 0.7892], ["O", 0.7515, 0.0885, 0.668], ["O", 0.536, 0.9757, 0.7869], ["O", 0.1915, 0.9696, 0.6791], ["O", 0.1626, 0.8441, 0.6237], ["O", 0.529, 0.4841, 0.9626], ["O", 0.4488, 0.6427, 0.8006], ["O", 0.768, 0.1277, 0.8351], ["O", 0.2844, 0.0904, 0.8114], ["Hf", 0.3701, 0.9135, 0.8756], ["O", 0.9798, 0.1497, 0.9186], ["O", 0.9198, 0.4108, 0.8146], ["Hf", 0.6848, 0.2001, 0.7603], ["O", 0.7073, 0.8688, 0.7023], ["O", 0.5061, 0.518, 0.6236], ["O", 0.1392, 0.4808, 0.9163], ["O", 0.4631, 0.6581, 0.9102], ["O", 0.0317, 0.9518, 0.7762], ["O", 0.5018, 0.0012, 0.6251], ["Nb", 0.2994, 0.5547, 0.8915], ["O", 0.6703, 0.5661, 0.7862], ["O", 0.99, 0.1465, 0.682], ["Nb", 0.1671, 0.9936, 0.6415], ["O", 0.3088, 0.631, 0.8567], ["O", 0.5024, 0.9905, 0.9077], ["O", 0.2821, 0.6233, 0.6247], ["O", 0.632, 0.5721, 0.6797], ["O", 0.5605, 0.6051, 0.8525], ["O", 0.8102, 0.6667, 0.6252], ["O", 0.0051, 0.6582, 0.9147], ["O", 0.158, 0.8044, 0.9616], ["O", 0.3149, 0.1475, 0.6249], ["Nb", 0.6538, 0.1634, 0.9319], ["O", 0.1774, 0.4187, 0.8168], ["O", 0.351, 0.1787, 0.9641], ["Nb", 0.9694, 0.2856, 0.8295], ["O", 0.7067, 0.4595, 0.8373], ["O", 0.9874, 0.8945, 0.9111], ["Nb", 0.5827, 0.9458, 0.6525], ["O", 0.8375, 0.6628, 0.9591], ["Nb", 0.3511, 0.5087, 0.8302], ["Nb", 0.1464, 0.6678, 0.9382], ["O", 0.409, 0.3812, 0.8153], ["Hf", 0.2511, 0.5872, 0.6645], ["Nb", 0.6846, 0.5595, 0.8656], ["O", 0.9376, 0.0697, 0.7392], ["O", 0.6574, 0.8728, 0.6259], ["Nb", 0.8421, 0.6805, 0.9209], ["O", 0.5427, 0.2327, 0.9149], ["O", 0.8149, 0.1464, 0.7785], ["Nb", 0.2944, 0.8884, 0.699], ["O", 0.2993, 0.4058, 0.8703], ["O", 0.7811, 0.4011, 0.7619], ["O", 0.4608, 0.9891, 0.6807], ["O", 0.3383, 0.702, 0.9601], ["O", 0.6817, 0.514, 0.9057], ["O", 0.7444, 0.1471, 0.724], ["O", 0.3388, 0.3163, 0.9186], ["Nb", 0.4842, 0.3205, 0.9433], ["O", 0.5287, 0.0064, 0.9607], ["O", 0.7392, 0.7775, 0.917], ["Nb", 0.603, 0.6793, 0.7781], ["Nb", 0.0913, 0.8776, 0.8028], ["O", 0.0457, 0.4234, 0.6638], ["Nb", 0.3702, 0.9305, 0.759], ["Nb", 0.0664, 0.9102, 0.8733], ["O", 0.2337, 0.929, 0.7334], ["Nb", 0.4481, 0.234, 0.8224], ["O", 0.7098, 0.0097, 0.9221], ["O", 0.6582, 0.372, 0.6277], ["O", 0.1956, 0.7109, 0.6841], ["O", 0.0137, 0.3275, 0.864], ["O", 0.5019, 0.884, 0.8484], ["O", 0.0267, 0.5053, 0.9611], ["Hf", 0.5356, 0.6628, 0.699], ["O", 0.4842, 0.1187, 0.7497], ["O", 0.9594, 0.6887, 0.7997], ["O", 0.6621, 0.8461, 0.961], ["O", 0.5498, 0.6509, 0.741], ["Nb", 0.9076, 0.0432, 0.7787], ["O", 0.3946, 0.8305, 0.7305], ["O", 0.0103, 0.9934, 0.6264], ["Nb", 0.9962, 0.3059, 0.9364], ["O", 0.2914, 0.7494, 0.9076], ["O", 0.3421, 0.5186, 0.6904], ["O", 0.601, 0.2361, 0.8023]]}, "structure_after_r2scan": {"lattice_angstrom": [[9.567, 5.524, 0.0], [-9.567, 5.524, 0.0], [0.0, 0.0, 47.795]], "sites_fractional": [["Ga", 0.0003, 0.4995, 0.5809], ["Ga", 0.167, 0.8342, 0.5855], ["Ga", 0.9995, 0.0011, 0.588], ["Ga", 0.1651, 0.3297, 0.5882], ["Ga", 0.3305, 0.6625, 0.5888], ["Ga", 0.3337, 0.167, 0.5865], ["Ga", 0.4985, 0.502, 0.5856], ["Ga", 0.6653, 0.8375, 0.5889], ["Ga", 0.4993, 0.9989, 0.5876], ["Ga", 0.6647, 0.3324, 0.5894], ["Ga", 0.8336, 0.6711, 0.5865], ["Ga", 0.8326, 0.1707, 0.5868], ["N", 0.1666, 0.6676, 0.5733], ["N", 0.335, 0.0006, 0.5732], ["N", 0.1661, 0.1656, 0.5735], ["N", 0.3296, 0.4963, 0.5739], ["N", 0.4958, 0.8299, 0.5743], ["N", 0.5007, 0.3342, 0.574], ["N", 0.6667, 0.6717, 0.5737], ["N", 0.8342, 0.0032, 0.5745], ["N", 0.6649, 0.1689, 0.5741], ["N", 0.832, 0.5002, 0.5743], ["N", 0.9992, 0.8345, 0.5733], ["N", 0.003, 0.3348, 0.5726], ["Ga", 0.1685, 0.6682, 0.5321], ["Ga", 0.3345, 0.0007, 0.5327], ["Ga", 0.1665, 0.1664, 0.533], ["Ga", 0.3323, 0.4992, 0.5331], ["Ga", 0.4996, 0.8328, 0.5335], ["Ga", 0.5, 0.3331, 0.533], ["Ga", 0.6665, 0.6683, 0.5329], ["Ga", 0.8335, 0.9999, 0.5334], ["Ga", 0.666, 0.1671, 0.5332], ["Ga", 0.8313, 0.4996, 0.5325], ["Ga", 0.9998, 0.8341, 0.5327], ["Ga", 0.0009, 0.3321, 0.5319], ["N", 0.0, 0.5, 0.5193], ["N", 0.1667, 0.8333, 0.5193], ["N", 0.0, 0.0, 0.5193], ["N", 0.1667, 0.3333, 0.5193], ["N", 0.3333, 0.6667, 0.5193], ["N", 0.3333, 0.1667, 0.5193], ["N", 0.5, 0.5, 0.5193], ["N", 0.6667, 0.8333, 0.5193], ["N", 0.5, 0.0, 0.5193], ["N", 0.6667, 0.3333, 0.5193], ["N", 0.8333, 0.6667, 0.5193], ["N", 0.8333, 0.1667, 0.5193], ["Ga", 0.0, 0.5, 0.4784], ["Ga", 0.1667, 0.8333, 0.4784], ["Ga", 0.0, 0.0, 0.4784], ["Ga", 0.1667, 0.3333, 0.4784], ["Ga", 0.3333, 0.6667, 0.4784], ["Ga", 0.3333, 0.1667, 0.4784], ["Ga", 0.5, 0.5, 0.4784], ["Ga", 0.6667, 0.8333, 0.4784], ["Ga", 0.5, 0.0, 0.4784], ["Ga", 0.6667, 0.3333, 0.4784], ["Ga", 0.8333, 0.6667, 0.4784], ["Ga", 0.8333, 0.1667, 0.4784], ["N", 0.1667, 0.6667, 0.465], ["N", 0.3333, 1.0, 0.465], ["N", 0.1667, 0.1667, 0.465], ["N", 0.3333, 0.5, 0.465], ["N", 0.5, 0.8333, 0.465], ["N", 0.5, 0.3333, 0.465], ["N", 0.6667, 0.6667, 0.465], ["N", 0.8333, 1.0, 0.465], ["N", 0.6667, 0.1667, 0.465], ["N", 0.8333, 0.5, 0.465], ["N", 0.0, 0.8333, 0.465], ["N", 1.0, 0.3333, 0.465], ["Ga", 0.1667, 0.6667, 0.424], ["Ga", 0.3333, 1.0, 0.424], ["Ga", 0.1667, 0.1667, 0.424], ["Ga", 0.3333, 0.5, 0.424], ["Ga", 0.5, 0.8333, 0.424], ["Ga", 0.5, 0.3333, 0.424], ["Ga", 0.6667, 0.6667, 0.424], ["Ga", 0.8333, 1.0, 0.424], ["Ga", 0.6667, 0.1667, 0.424], ["Ga", 0.8333, 0.5, 0.424], ["Ga", 0.0, 0.8333, 0.424], ["Ga", 1.0, 0.3333, 0.424], ["N", 0.0, 0.5, 0.4106], ["N", 0.1667, 0.8333, 0.4106], ["N", 0.0, 0.0, 0.4106], ["N", 0.1667, 0.3333, 0.4106], ["N", 0.3333, 0.6667, 0.4106], ["N", 0.3333, 0.1667, 0.4106], ["N", 0.5, 0.5, 0.4106], ["N", 0.6667, 0.8333, 0.4106], ["N", 0.5, 0.0, 0.4106], ["N", 0.6667, 0.3333, 0.4106], ["N", 0.8333, 0.6667, 0.4106], ["N", 0.8333, 0.1667, 0.4106], ["Ga", 0.0, 0.5, 0.3697], ["Ga", 0.1667, 0.8333, 0.3697], ["Ga", 0.0, 0.0, 0.3697], ["Ga", 0.1667, 0.3333, 0.3697], ["Ga", 0.3333, 0.6667, 0.3697], ["Ga", 0.3333, 0.1667, 0.3697], ["Ga", 0.5, 0.5, 0.3697], ["Ga", 0.6667, 0.8333, 0.3697], ["Ga", 0.5, 0.0, 0.3697], ["Ga", 0.6667, 0.3333, 0.3697], ["Ga", 0.8333, 0.6667, 0.3697], ["Ga", 0.8333, 0.1667, 0.3697], ["N", 0.1667, 0.6667, 0.3563], ["N", 0.3333, 1.0, 0.3563], ["N", 0.1667, 0.1667, 0.3563], ["N", 0.3333, 0.5, 0.3563], ["N", 0.5, 0.8333, 0.3563], ["N", 0.5, 0.3333, 0.3563], ["N", 0.6667, 0.6667, 0.3563], ["N", 0.8333, 1.0, 0.3563], ["N", 0.6667, 0.1667, 0.3563], ["N", 0.8333, 0.5, 0.3563], ["N", 0.0, 0.8333, 0.3563], ["N", 1.0, 0.3333, 0.3563], ["H", 0.3333, 1.0, 0.3349], ["H", 0.1667, 0.1667, 0.3349], ["H", 0.3333, 0.5, 0.3349], ["H", 0.5, 0.8333, 0.3349], ["H", 0.6667, 0.6667, 0.3349], ["H", 0.6667, 0.1667, 0.3349], ["H", 0.8333, 0.5, 0.3349], ["H", 0.0, 0.8333, 0.3349], ["H", 1.0, 0.3333, 0.3349], ["Ga", 0.0022, 0.4992, 0.9997], ["Ga", 0.1673, 0.8311, 0.9993], ["Ga", 0.9981, 0.9995, 0.0012], ["Ga", 0.1651, 0.3327, 0.0004], ["Ga", 0.3347, 0.67, 0.9976], ["Ga", 0.3347, 0.1658, 0.002], ["Ga", 0.5032, 0.4992, 0.0003], ["Ga", 0.6693, 0.8363, 0.0006], ["Ga", 0.5048, 0.0, 0.9993], ["Ga", 0.6664, 0.3292, 0.0003], ["Ga", 0.8329, 0.6663, 0.998], ["Ga", 0.8342, 0.1682, 0.0015], ["N", 0.1682, 0.6658, 0.0131], ["N", 0.3346, 0.9967, 0.0127], ["N", 0.1669, 0.166, 0.0134], ["N", 0.3352, 0.5019, 0.0117], ["N", 0.4999, 0.8319, 0.0133], ["N", 0.5023, 0.333, 0.0146], ["N", 0.6693, 0.6681, 0.0129], ["N", 0.8339, 0.002, 0.0146], ["N", 0.6667, 0.1656, 0.0143], ["N", 0.8339, 0.4999, 0.012], ["N", 0.0006, 0.8316, 0.0125], ["N", 0.0005, 0.3349, 0.0145], ["Ga", 0.1673, 0.6665, 0.0538], ["Ga", 0.3337, 0.9989, 0.0539], ["Ga", 0.1665, 0.1668, 0.0544], ["Ga", 0.3337, 0.5011, 0.0534], ["Ga", 0.4995, 0.8329, 0.0539], ["Ga", 0.5008, 0.3337, 0.0547], ["Ga", 0.6675, 0.6671, 0.0539], ["Ga", 0.833, 0.0004, 0.0548], ["Ga", 0.6663, 0.1663, 0.0545], ["Ga", 0.8335, 0.5002, 0.0535], ["Ga", 1.0, 0.8325, 0.0538], ["Ga", 0.9999, 0.3338, 0.0546], ["N", 0.0, 0.5, 0.0677], ["N", 0.1667, 0.8333, 0.0677], ["N", 0.0, 0.0, 0.0677], ["N", 0.1667, 0.3333, 0.0677], ["N", 0.3333, 0.6667, 0.0677], ["N", 0.3333, 0.1667, 0.0677], ["N", 0.5, 0.5, 0.0677], ["N", 0.6667, 0.8333, 0.0677], ["N", 0.5, 0.0, 0.0677], ["N", 0.6667, 0.3333, 0.0677], ["N", 0.8333, 0.6667, 0.0677], ["N", 0.8333, 0.1667, 0.0677], ["Ga", 0.0, 0.5, 0.1087], ["Ga", 0.1667, 0.8333, 0.1087], ["Ga", 0.0, 0.0, 0.1087], ["Ga", 0.1667, 0.3333, 0.1087], ["Ga", 0.3333, 0.6667, 0.1087], ["Ga", 0.3333, 0.1667, 0.1087], ["Ga", 0.5, 0.5, 0.1087], ["Ga", 0.6667, 0.8333, 0.1087], ["Ga", 0.5, 0.0, 0.1087], ["Ga", 0.6667, 0.3333, 0.1087], ["Ga", 0.8333, 0.6667, 0.1087], ["Ga", 0.8333, 0.1667, 0.1087], ["N", 0.1667, 0.6667, 0.1221], ["N", 0.3333, 1.0, 0.1221], ["N", 0.1667, 0.1667, 0.1221], ["N", 0.3333, 0.5, 0.1221], ["N", 0.5, 0.8333, 0.1221], ["N", 0.5, 0.3333, 0.1221], ["N", 0.6667, 0.6667, 0.1221], ["N", 0.8333, 1.0, 0.1221], ["N", 0.6667, 0.1667, 0.1221], ["N", 0.8333, 0.5, 0.1221], ["N", 0.0, 0.8333, 0.1221], ["N", 1.0, 0.3333, 0.1221], ["Ga", 0.1667, 0.6667, 0.163], ["Ga", 0.3333, 1.0, 0.163], ["Ga", 0.1667, 0.1667, 0.163], ["Ga", 0.3333, 0.5, 0.163], ["Ga", 0.5, 0.8333, 0.163], ["Ga", 0.5, 0.3333, 0.163], ["Ga", 0.6667, 0.6667, 0.163], ["Ga", 0.8333, 1.0, 0.163], ["Ga", 0.6667, 0.1667, 0.163], ["Ga", 0.8333, 0.5, 0.163], ["Ga", 0.0, 0.8333, 0.163], ["Ga", 1.0, 0.3333, 0.163], ["N", 0.0, 0.5, 0.1764], ["N", 0.1667, 0.8333, 0.1764], ["N", 0.0, 0.0, 0.1764], ["N", 0.1667, 0.3333, 0.1764], ["N", 0.3333, 0.6667, 0.1764], ["N", 0.3333, 0.1667, 0.1764], ["N", 0.5, 0.5, 0.1764], ["N", 0.6667, 0.8333, 0.1764], ["N", 0.5, 0.0, 0.1764], ["N", 0.6667, 0.3333, 0.1764], ["N", 0.8333, 0.6667, 0.1764], ["N", 0.8333, 0.1667, 0.1764], ["Ga", 0.0, 0.5, 0.2174], ["Ga", 0.1667, 0.8333, 0.2174], ["Ga", 0.0, 0.0, 0.2174], ["Ga", 0.1667, 0.3333, 0.2174], ["Ga", 0.3333, 0.6667, 0.2174], ["Ga", 0.3333, 0.1667, 0.2174], ["Ga", 0.5, 0.5, 0.2174], ["Ga", 0.6667, 0.8333, 0.2174], ["Ga", 0.5, 0.0, 0.2174], ["Ga", 0.6667, 0.3333, 0.2174], ["Ga", 0.8333, 0.6667, 0.2174], ["Ga", 0.8333, 0.1667, 0.2174], ["N", 0.1667, 0.6667, 0.2308], ["N", 0.3333, 1.0, 0.2308], ["N", 0.1667, 0.1667, 0.2308], ["N", 0.3333, 0.5, 0.2308], ["N", 0.5, 0.8333, 0.2308], ["N", 0.5, 0.3333, 0.2308], ["N", 0.6667, 0.6667, 0.2308], ["N", 0.8333, 1.0, 0.2308], ["N", 0.6667, 0.1667, 0.2308], ["N", 0.8333, 0.5, 0.2308], ["N", 0.0, 0.8333, 0.2308], ["N", 1.0, 0.3333, 0.2308], ["H", 0.3333, 1.0, 0.2521], ["H", 0.1667, 0.1667, 0.2521], ["H", 0.3333, 0.5, 0.2521], ["H", 0.5, 0.8333, 0.2521], ["H", 0.6667, 0.6667, 0.2521], ["H", 0.6667, 0.1667, 0.2521], ["H", 0.8333, 0.5, 0.2521], ["H", 0.0, 0.8333, 0.2521], ["H", 1.0, 0.3333, 0.2521], ["O", 0.127, 0.287, 0.6258], ["O", 0.6437, 0.2984, 0.9617], ["Nb", 0.2832, 0.2228, 0.8848], ["O", 0.0971, 0.1033, 0.8708], ["Nb", 0.9827, 0.2467, 0.6512], ["O", 0.4563, 0.301, 0.8662], ["Nb", 0.582, 0.0288, 0.8252], ["O", 0.9602, 0.9813, 0.9637], ["O", 0.4931, 0.1023, 0.8518], ["Hf", 0.5168, 0.8274, 0.9351], ["Nb", 0.8509, 0.9586, 0.9332], ["Nb", 0.6604, 0.5219, 0.6426], ["O", 0.1694, 0.8439, 0.8527], ["O", 0.8532, 0.2259, 0.6229], ["O", 0.8231, 0.6708, 0.8748], ["O", 0.016, 0.1269, 0.8125], ["O", 0.9765, 0.8849, 0.8379], ["Hf", 0.8098, 0.4793, 0.8012], ["O", 0.4866, 0.7638, 0.67], ["O", 0.1254, 0.319, 0.9632], ["O", 0.2618, 0.0325, 0.8888], ["O", 0.8226, 0.2903, 0.918], ["O", 0.752, 0.8537, 0.7857], ["O", 0.8355, 0.1903, 0.9632], ["Nb", 0.85, 0.0525, 0.7082], ["O", 0.2574, 0.856, 0.7906], ["O", 0.767, 0.088, 0.6688], ["O", 0.5513, 0.971, 0.7861], ["O", 0.1997, 0.9687, 0.6792], ["O", 0.1663, 0.8439, 0.6239], ["O", 0.5215, 0.4755, 0.9627], ["O", 0.4486, 0.6254, 0.7988], ["O", 0.7608, 0.0979, 0.8363], ["O", 0.2901, 0.0833, 0.8187], ["Hf", 0.3632, 0.9196, 0.8757], ["O", 0.9821, 0.1481, 0.9189], ["O", 0.9029, 0.3848, 0.8176], ["Hf", 0.7032, 0.1877, 0.7622], ["O", 0.724, 0.8662, 0.702], ["O", 0.5127, 0.5162, 0.6242], ["O", 0.1278, 0.4746, 0.9156], ["O", 0.4438, 0.6547, 0.9078], ["O", 0.0457, 0.9371, 0.7834], ["O", 0.5126, 0.0027, 0.6256], ["Nb", 0.2811, 0.5559, 0.8892], ["O", 0.6769, 0.5586, 0.7864], ["O", 0.007, 0.1495, 0.6827], ["Nb", 0.1713, 0.9932, 0.6419], ["O", 0.2967, 0.6162, 0.8525], ["O", 0.4881, 0.9626, 0.9088], ["O", 0.2878, 0.6231, 0.625], ["O", 0.644, 0.5689, 0.6797], ["O", 0.5433, 0.5872, 0.8533], ["O", 0.8149, 0.6638, 0.6251], ["O", 0.9848, 0.6536, 0.916], ["O", 0.1585, 0.8011, 0.9606], ["O", 0.3188, 0.1457, 0.625], ["Nb", 0.6516, 0.1521, 0.9322], ["O", 0.167, 0.4008, 0.8151], ["O", 0.3551, 0.1762, 0.9639], ["Nb", 0.9631, 0.2622, 0.8294], ["O", 0.6809, 0.4327, 0.8362], ["O", 0.9612, 0.8848, 0.9094], ["Nb", 0.5956, 0.9493, 0.6532], ["O", 0.8243, 0.659, 0.959], ["Nb", 0.3414, 0.496, 0.8284], ["Nb", 0.1324, 0.6625, 0.936], ["O", 0.4031, 0.366, 0.8174], ["Hf", 0.2637, 0.5905, 0.6652], ["Nb", 0.648, 0.5195, 0.8669], ["O", 0.9509, 0.0518, 0.7407], ["O", 0.6667, 0.874, 0.6262], ["Nb", 0.8105, 0.6643, 0.9204], ["O", 0.5369, 0.2135, 0.9153], ["O", 0.8423, 0.1443, 0.7807], ["Nb", 0.3061, 0.892, 0.6995], ["O", 0.282, 0.3959, 0.8705], ["O", 0.7888, 0.3879, 0.7649], ["O", 0.4729, 0.9911, 0.6812], ["O", 0.3419, 0.7012, 0.9588], ["O", 0.6457, 0.4908, 0.9094], ["O", 0.7683, 0.1426, 0.7257], ["O", 0.3278, 0.3003, 0.9193], ["Nb", 0.4885, 0.3169, 0.9426], ["O", 0.535, 0.0033, 0.9612], ["O", 0.7163, 0.7683, 0.919], ["Nb", 0.6092, 0.6706, 0.7776], ["Nb", 0.1058, 0.8574, 0.8101], ["O", 0.0577, 0.4239, 0.6648], ["Nb", 0.3844, 0.9314, 0.7591], ["Nb", 0.0545, 0.9148, 0.8725], ["O", 0.2498, 0.9373, 0.734], ["Nb", 0.458, 0.2308, 0.8261], ["O", 0.7126, 0.0085, 0.9216], ["O", 0.6622, 0.3663, 0.6276], ["O", 0.2082, 0.7134, 0.6848], ["O", 0.0071, 0.3073, 0.8639], ["O", 0.4726, 0.8733, 0.8468], ["O", 0.0237, 0.5032, 0.9607], ["Hf", 0.5504, 0.662, 0.6985], ["O", 0.5063, 0.1153, 0.7488], ["O", 0.9747, 0.6709, 0.8044], ["O", 0.6728, 0.8528, 0.9625], ["O", 0.5614, 0.6448, 0.7403], ["Nb", 0.9245, 0.0265, 0.7809], ["O", 0.4027, 0.8288, 0.7304], ["O", 0.0133, 0.9923, 0.6268], ["Nb", 0.9936, 0.3026, 0.937], ["O", 0.2527, 0.7303, 0.9012], ["O", 0.3558, 0.5202, 0.69], ["O", 0.5948, 0.21, 0.8039]]}, "definitions": "The barrier for holes is the channel's valence edge less the insulator's, and that for electrons is the insulator's conduction edge less the channel's. By our own rule, the glass's valence edge passes over one filled level for every 20 anions, which in oxides usually puts it 0.2 to 0.7 eV under the highest, and with nitrogen can put it further. Its conduction edge passes over up to as many empty levels that are spread over fewer than ten atoms.", "run_times": ["r²SCAN and HSE06 on the channel's crystal (4 atoms): 11 s on 16 vCPUs (Intel Xeon).", "melt, quench and vibrations of the glass with PET-MAD, 6 runs (102 atoms): 2,470 to 2,648 s each on 4 vCPUs (AMD EPYC).", "r²SCAN relaxation of the glass in the DFT code, 6 runs (102 atoms): 309 to 752 s each on 16 vCPUs (AMD EPYC, Intel Xeon).", "levels of the glass in the DFT code, once with HSE06 and twice with dielectric-dependent PBE0, 6 runs (102 atoms): 361 to 757 s each on 16 vCPUs (AMD EPYC, Intel Xeon).", "melt and quench of the insulator on the channel with PET-MAD, 10 runs (279 atoms): 1,127 to 3,699 s each on 16 vCPUs (AMD EPYC).", "r²SCAN relaxation of the stack in the DFT code, 10 runs (369 atoms): 445 to 781 s each on 16 vCPUs (AMD EPYC, Intel Xeon)."]}